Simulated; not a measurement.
{"material": "amorphous Mg₀.₈Ga₀.₂O₁.₁ on Si", "family": "amorphous insulators on silicon, germanium and other cubic channels", "design": {"channel": "Si", "host": "Mg", "guest": "Ga", "share": 0.2, "nitrogen": 0}, "what": "one periodic stack of amorphous Mg₀.₈Ga₀.₂O₁.₁ and Si(001), with two interfaces", "formula": "Ga14Mg56O93Si88", "method": "A stack is periodic, with two abrupt interfaces on Si(001), and has no native oxide, interlayer, hydrogen or fixed charge. The insulator has just enough extra anions to take the electrons of the faces' cut bonds. The insulator was melted and quenched between the faces by the learned potential PET-MAD, with every mass set to 25 u, under restraints that keep the channel whole, its back bonds free of anions, the anions apart and the film unpolarised. Then r²SCAN relaxed it for up to about eight steps at one k-point, with the channel's inner planes held, and lined up the two sides by the potentials at their atoms. The insulator's edges are medians over 6 cells of the glass alone, which PET-MAD quenched and r²SCAN relaxed. They are from PBE0 with 1/ε∞ of exact exchange, in one snapshot of PET-MAD's zero-point and 300 K vibrations. The channel's edges are HSE06's at r²SCAN's lattice, with the valence edge raised as spin–orbit coupling raises r²SCAN's. The code is our DFT code, but for the channel's lattice and spin–orbit shift and the glass's ε∞, which are VASP's.", "check_against_measurements": {"summary": "This method failed its check, against internal photoemission from one group on 12 channels and photoemission from seven groups on silicon. Between channels, a change in the insulator's conduction edge over the channel's valence edge was 0.68 eV off (root mean square), where 0.5 was allowed and predicting no change gives 0.70. A change of insulator was 0.69 eV off for electrons, against 0.64, and 0.87 for holes, against 0.92. Without silica, both were about twice as far off as predicting no change. Against internal photoemission, the conduction edges of insulators other than silica lay 0.5 eV too low on silicon, on average, and 0.5 eV too high on germanium. Barriers for holes were 0.7 eV too high on average, and Al₂O₃'s and HfO₂'s on silicon 0.9 to 2.3 eV too high. Nine of the alloy channels weren't compared, SiGe among them. The channel's gap, which the barrier for electrons subtracts, is unchecked, as are the density, the permittivity and the bonds.", "properties": {}}, "caveats": ["The potential feels no long-range field, and it sets where the ions near the interface end up, and so the interface's dipole. Melting eight pairs again in r²SCAN moved their mean barriers by up to 0.7 eV, and the standard errors leave that out.", "A stack has a gap if r²SCAN gives it over 0.3 eV at its one k-point. The others are averaged in, and the mean is unsound if they are the majority.", "By our own rule, a cell is partly crystallised if its cations' strongest Bragg peak is over half a perfect crystal's. Glassy ones have 0.15 to 0.4 of it, and some lie between.", "The hybrid's gaps of these glasses can miss those of real films by about 2 eV either way. Silica's is 9.9 eV against a measured 8.9 (Afanas'ev and Stesmans, 2000)."], "against_photoemission": "This very pair wasn't compared. In the check's MgO on Si, the insulator's conduction edge over the channel's valence edge is 0.80 eV below one group's measured value, and the barrier for holes is 0.31 eV above what follows from that group's gap of the insulator. This design may miss by another amount.", "this_stack": {"electron_barrier_ev": 0.816, "hole_barrier_ev": 3.404, "r2scan_gap_at_one_k_point_ev": 1.239}, "mean_of_all_stacks": {"electron_barrier_ev": 0.791, "hole_barrier_ev": 3.429, "percent_with_a_gap": 90.0}, "partly_crystallised": false, "strongest_bragg_peak_of_the_cations": 0.21, "mean_atom_of_the_channel_faces": {"bonds_to_insulator_anions": 2.062, "bonds_to_insulator_cations": 0.125, "bonds_along_the_face": 0.0, "share_with_under_four_bonds": 0.0}, "largest_force_left_ev_angstrom": 0.066, "quench_ps": 14.1, "structure_from_learned_potential": {"lattice_angstrom": [[10.88, 0.0, 0.0], [0.0, 10.88, 0.0], [0.0, 0.0, 31.574]], "sites_fractional": [["Si", 0.9844, 0.9932, 0.4292], ["Si", 0.287, 0.2601, 0.4349], ["Si", 0.9884, 0.4847, 0.4306], ["Si", 0.2666, 0.7679, 0.43], ["Si", 0.485, 0.968, 0.4318], ["Si", 0.7809, 0.2668, 0.4317], ["Si", 0.4817, 0.4823, 0.4302], ["Si", 0.7813, 0.778, 0.436], ["Si", 0.1339, 0.3691, 0.3919], ["Si", 0.385, 0.1206, 0.3896], ["Si", 0.1239, 0.8767, 0.3887], ["Si", 0.3719, 0.622, 0.3875], ["Si", 0.6313, 0.3757, 0.3907], ["Si", 0.8766, 0.1274, 0.3856], ["Si", 0.6316, 0.8681, 0.39], ["Si", 0.8791, 0.6302, 0.3903], ["Si", 0.0058, 0.2525, 0.3452], ["Si", 0.2511, 0.0023, 0.3459], ["Si", 0.0019, 0.7506, 0.3451], ["Si", 0.2475, 0.4975, 0.3452], ["Si", 0.5053, 0.251, 0.3461], ["Si", 0.7476, 0.9999, 0.3451], ["Si", 0.502, 0.7477, 0.3456], ["Si", 0.7514, 0.5045, 0.3464], ["Si", 0.125, 0.125, 0.3015], ["Si", 0.375, 0.375, 0.3015], ["Si", 0.125, 0.625, 0.3015], ["Si", 0.375, 0.875, 0.3015], ["Si", 0.625, 0.125, 0.3015], ["Si", 0.875, 0.375, 0.3015], ["Si", 0.625, 0.625, 0.3015], ["Si", 0.875, 0.875, 0.3015], ["Si", 0.0, 0.0, 0.2584], ["Si", 0.25, 0.25, 0.2584], ["Si", 0.0, 0.5, 0.2584], ["Si", 0.25, 0.75, 0.2584], ["Si", 0.5, 0.0, 0.2584], ["Si", 0.75, 0.25, 0.2584], ["Si", 0.5, 0.5, 0.2584], ["Si", 0.75, 0.75, 0.2584], ["Si", 0.125, 0.375, 0.2154], ["Si", 0.375, 0.125, 0.2154], ["Si", 0.125, 0.875, 0.2154], ["Si", 0.375, 0.625, 0.2154], ["Si", 0.625, 0.375, 0.2154], ["Si", 0.875, 0.125, 0.2154], ["Si", 0.625, 0.875, 0.2154], ["Si", 0.875, 0.625, 0.2154], ["Si", 0.0, 0.25, 0.1723], ["Si", 0.25, 0.0, 0.1723], ["Si", 0.0, 0.75, 0.1723], ["Si", 0.25, 0.5, 0.1723], ["Si", 0.5, 0.25, 0.1723], ["Si", 0.75, 0.0, 0.1723], ["Si", 0.5, 0.75, 0.1723], ["Si", 0.75, 0.5, 0.1723], ["Si", 0.125, 0.125, 0.1292], ["Si", 0.375, 0.375, 0.1292], ["Si", 0.125, 0.625, 0.1292], ["Si", 0.375, 0.875, 0.1292], ["Si", 0.625, 0.125, 0.1292], ["Si", 0.875, 0.375, 0.1292], ["Si", 0.625, 0.625, 0.1292], ["Si", 0.875, 0.875, 0.1292], ["Si", 0.0006, 0.9996, 0.0855], ["Si", 0.2541, 0.2444, 0.0844], ["Si", 0.9988, 0.501, 0.0888], ["Si", 0.2526, 0.7483, 0.0875], ["Si", 0.5014, 0.9965, 0.0826], ["Si", 0.751, 0.2519, 0.0868], ["Si", 0.5007, 0.5013, 0.0841], ["Si", 0.7478, 0.7499, 0.0842], ["Si", 0.1265, 0.3804, 0.0476], ["Si", 0.3741, 0.1192, 0.0361], ["Si", 0.1251, 0.8679, 0.0442], ["Si", 0.3851, 0.6416, 0.0427], ["Si", 0.6317, 0.3747, 0.0409], ["Si", 0.8787, 0.131, 0.0437], ["Si", 0.6253, 0.8675, 0.0367], ["Si", 0.8766, 0.6197, 0.0438], ["Si", 0.9927, 0.2746, 0.0026], ["Si", 0.2573, 0.9633, 0.9959], ["Si", 0.023, 0.7193, 0.002], ["Si", 0.2377, 0.5246, 0.0079], ["Si", 0.5324, 0.2282, 0.9975], ["Si", 0.7458, 0.0206, 0.9994], ["Si", 0.4851, 0.7668, 0.9832], ["Si", 0.7833, 0.4773, 0.9979], ["O", 0.4983, 0.9594, 0.5662], ["O", 0.8833, 0.3686, 0.9848], ["Mg", 0.6842, 0.1686, 0.5327], ["Ga", 0.5953, 0.8876, 0.5225], ["Mg", 0.9393, 0.8511, 0.7462], ["Mg", 0.513, 0.2683, 0.6776], ["O", 0.4477, 0.1759, 0.8204], ["O", 0.6937, 0.3456, 0.7807], ["O", 0.7603, 0.2218, 0.4802], ["O", 0.3593, 0.7264, 0.878], ["Mg", 0.6299, 0.7478, 0.6848], ["Mg", 0.614, 0.9875, 0.724], ["O", 0.873, 0.8979, 0.4464], ["Ga", 0.1509, 0.9116, 0.6717], ["O", 0.2702, 0.2073, 0.4836], ["O", 0.0398, 0.3277, 0.5289], ["Mg", 0.4669, 0.5886, 0.858], ["O", 0.8135, 0.8742, 0.8451], ["O", 0.9393, 0.2198, 0.7387], ["Mg", 0.869, 0.474, 0.9032], ["Mg", 0.3002, 0.5397, 0.7779], ["Mg", 0.3739, 0.6458, 0.5123], ["O", 0.2587, 0.0421, 0.5542], ["Mg", 0.3438, 0.0818, 0.6972], ["Ga", 0.8036, 0.3216, 0.7332], ["Mg", 0.9135, 0.9736, 0.5148], ["O", 0.5058, 0.628, 0.9607], ["O", 0.2802, 0.7388, 0.5594], ["Ga", 0.9924, 0.0268, 0.6096], ["O", 0.9886, 0.0575, 0.8926], ["O", 0.5084, 0.1315, 0.7215], ["O", 0.1382, 0.0608, 0.6394], ["Mg", 0.8965, 0.0772, 0.7722], ["O", 0.2681, 0.9238, 0.7143], ["Ga", 0.4131, 0.0142, 0.8337], ["O", 0.9216, 0.8803, 0.6202], ["Mg", 0.4562, 0.7959, 0.7802], ["O", 0.178, 0.993, 0.9518], ["O", 0.1994, 0.1584, 0.7334], ["O", 0.7866, 0.9769, 0.7377], ["O", 0.6486, 0.1045, 0.8887], ["O", 0.8237, 0.0069, 0.9557], ["O", 0.0701, 0.2393, 0.9604], ["Mg", 0.3241, 0.8924, 0.589], ["Mg", 0.9758, 0.2673, 0.5836], ["O", 0.5146, 0.23, 0.532], ["O", 0.2313, 0.7163, 0.4768], ["O", 0.0241, 0.9601, 0.7896], ["O", 0.7406, 0.7342, 0.4832], ["Mg", 0.2811, 0.1335, 0.608], ["Mg", 0.2723, 0.8635, 0.912], ["Mg", 0.3708, 0.3371, 0.5177], ["O", 0.5317, 0.4309, 0.645], ["O", 0.2398, 0.3662, 0.7944], ["O", 0.6198, 0.1049, 0.9839], ["Mg", 0.6961, 0.0076, 0.8367], ["Ga", 0.2728, 0.3155, 0.7306], ["O", 0.8857, 0.3757, 0.4432], ["O", 0.1303, 0.6188, 0.9888], ["Mg", 0.839, 0.9404, 0.6756], ["O", 0.5699, 0.4999, 0.5634], ["O", 0.9883, 0.0954, 0.5576], ["O", 0.8158, 0.1406, 0.8225], ["O", 0.7764, 0.3279, 0.8824], ["O", 0.6227, 0.6798, 0.8729], ["O", 0.5288, 0.9987, 0.4809], ["Mg", 0.1193, 0.4249, 0.8474], ["Mg", 0.8629, 0.3569, 0.509], ["O", 0.7873, 0.5173, 0.5192], ["Mg", 0.8325, 0.6237, 0.7309], ["O", 0.8893, 0.6283, 0.867], ["O", 0.4631, 0.6126, 0.7974], ["O", 0.7925, 0.2938, 0.5709], ["O", 0.7917, 0.6867, 0.5833], ["Mg", 0.989, 0.9394, 0.9398], ["Mg", 0.3423, 0.3046, 0.8445], ["O", 0.5689, 0.8393, 0.9422], ["Mg", 0.7571, 0.2312, 0.6309], ["O", 0.0132, 0.9551, 0.7015], ["O", 0.3242, 0.2613, 0.6697], ["Mg", 0.1553, 0.3817, 0.9336], ["Ga", 0.5455, 0.0204, 0.6198], ["O", 0.901, 0.4557, 0.7238], ["Mg", 0.0415, 0.146, 0.6895], ["O", 0.354, 0.855, 0.9745], ["Mg", 0.1779, 0.6486, 0.6122], ["O", 0.4667, 0.4166, 0.8777], ["Mg", 0.993, 0.4505, 0.6669], ["O", 0.3912, 0.3679, 0.4464], ["O", 0.8988, 0.133, 0.6447], ["Ga", 0.2479, 0.3693, 0.6291], ["Mg", 0.8259, 0.1328, 0.899], ["O", 0.7587, 0.5369, 0.9509], ["O", 0.5357, 0.732, 0.5292], ["O", 0.4869, 0.6873, 0.6544], ["O", 0.8133, 0.7558, 0.6886], ["Mg", 0.0433, 0.361, 0.7599], ["O", 0.0668, 0.6048, 0.5574], ["Mg", 0.0325, 0.6713, 0.9032], ["Mg", 0.898, 0.6923, 0.636], ["Mg", 0.9674, 0.5943, 0.8073], ["O", 0.112, 0.8228, 0.8807], ["O", 0.3733, 0.8705, 0.4401], ["O", 0.514, 0.2908, 0.9509], ["Mg", 0.9878, 0.9296, 0.8485], ["Mg", 0.5233, 0.2494, 0.7685], ["O", 0.8209, 0.4804, 0.638], ["O", 0.3042, 0.6435, 0.7248], ["Mg", 0.8926, 0.6683, 0.529], ["Mg", 0.4678, 0.5804, 0.6068], ["Mg", 0.5504, 0.0218, 0.9303], ["Ga", 0.6359, 0.5972, 0.514], ["O", 0.9758, 0.767, 0.9559], ["Mg", 0.2233, 0.7532, 0.8367], ["O", 0.3299, 0.2956, 0.5836], ["Mg", 0.4116, 0.0821, 0.5239], ["O", 0.2877, 0.4513, 0.9661], ["O", 0.0809, 0.3315, 0.63], ["O", 0.0292, 0.542, 0.4756], ["O", 0.959, 0.3997, 0.8144], ["O", 0.3036, 0.906, 0.8057], ["O", 0.0498, 0.4895, 0.9039], ["O", 0.0302, 0.0555, 0.4728], ["O", 0.1568, 0.5929, 0.82], ["O", 0.6516, 0.571, 0.7138], ["O", 0.2337, 0.8047, 0.6391], ["O", 0.2034, 0.285, 0.8832], ["Ga", 0.8155, 0.3095, 0.8252], ["Mg", 0.1859, 0.9904, 0.7647], ["Mg", 0.4468, 0.4596, 0.9407], ["Mg", 0.5176, 0.3244, 0.5865], ["O", 0.4037, 0.9834, 0.8923], ["Mg", 0.5098, 0.8232, 0.8793], ["O", 0.6677, 0.9287, 0.6451], ["Mg", 0.1311, 0.1355, 0.518], ["O", 0.7006, 0.3005, 0.6884], ["Mg", 0.37, 0.7886, 0.6891], ["Ga", 0.7626, 0.7145, 0.8412], ["O", 0.5231, 0.8368, 0.7254], ["Mg", 0.6141, 0.5349, 0.7733], ["Mg", 0.1268, 0.6193, 0.7137], ["Mg", 0.5943, 0.282, 0.8918], ["O", 0.2837, 0.4894, 0.5196], ["Mg", 0.6613, 0.6748, 0.9327], ["Mg", 0.1333, 0.1409, 0.9126], ["O", 0.5158, 0.553, 0.474], ["O", 0.4351, 0.3856, 0.7352], ["O", 0.7658, 0.6267, 0.7912], ["O", 0.1493, 0.4287, 0.7155], ["Mg", 0.7611, 0.8612, 0.5923], ["O", 0.3877, 0.0132, 0.6394], ["O", 0.9962, 0.6839, 0.7532], ["O", 0.7383, 0.9719, 0.5402], ["O", 0.0494, 0.6185, 0.6568], ["Ga", 0.1191, 0.4759, 0.5221], ["Mg", 0.4142, 0.5375, 0.6877], ["O", 0.5485, 0.9101, 0.823], ["Ga", 0.1392, 0.7451, 0.5274], ["O", 0.3026, 0.527, 0.6317], ["Mg", 0.7528, 0.4976, 0.5805], ["Ga", 0.6815, 0.4677, 0.67], ["O", 0.9946, 0.8188, 0.5225], ["O", 0.5857, 0.1854, 0.622]]}, "structure_after_r2scan": {"lattice_angstrom": [[10.88, 0.0, 0.0], [0.0, 10.88, 0.0], [0.0, 0.0, 31.574]], "sites_fractional": [["Si", 0.9797, 0.9903, 0.4291], ["Si", 0.2813, 0.259, 0.4339], ["Si", 0.9828, 0.4834, 0.4296], ["Si", 0.2629, 0.7674, 0.4292], ["Si", 0.4803, 0.9685, 0.4308], ["Si", 0.7752, 0.2664, 0.4303], ["Si", 0.4765, 0.4806, 0.4293], ["Si", 0.7774, 0.7744, 0.435], ["Si", 0.1296, 0.3682, 0.3917], ["Si", 0.3811, 0.1204, 0.389], ["Si", 0.1208, 0.8762, 0.3885], ["Si", 0.3685, 0.6212, 0.3871], ["Si", 0.6272, 0.3757, 0.3899], ["Si", 0.8741, 0.1262, 0.3856], ["Si", 0.6286, 0.868, 0.39], ["Si", 0.8765, 0.6291, 0.3893], ["Si", 0.0037, 0.2509, 0.3448], ["Si", 0.2493, 0.0005, 0.3453], ["Si", 0.0004, 0.7497, 0.3445], ["Si", 0.2454, 0.4956, 0.3448], ["Si", 0.5028, 0.25, 0.3455], ["Si", 0.7464, 0.9982, 0.3448], ["Si", 0.5001, 0.7468, 0.3454], ["Si", 0.7498, 0.5029, 0.3457], ["Si", 0.125, 0.125, 0.3015], ["Si", 0.375, 0.375, 0.3015], ["Si", 0.125, 0.625, 0.3015], ["Si", 0.375, 0.875, 0.3015], ["Si", 0.625, 0.125, 0.3015], ["Si", 0.875, 0.375, 0.3015], ["Si", 0.625, 0.625, 0.3015], ["Si", 0.875, 0.875, 0.3015], ["Si", 0.0, 0.0, 0.2584], ["Si", 0.25, 0.25, 0.2584], ["Si", 0.0, 0.5, 0.2584], ["Si", 0.25, 0.75, 0.2584], ["Si", 0.5, 0.0, 0.2584], ["Si", 0.75, 0.25, 0.2584], ["Si", 0.5, 0.5, 0.2584], ["Si", 0.75, 0.75, 0.2584], ["Si", 0.125, 0.375, 0.2154], ["Si", 0.375, 0.125, 0.2154], ["Si", 0.125, 0.875, 0.2154], ["Si", 0.375, 0.625, 0.2154], ["Si", 0.625, 0.375, 0.2154], ["Si", 0.875, 0.125, 0.2154], ["Si", 0.625, 0.875, 0.2154], ["Si", 0.875, 0.625, 0.2154], ["Si", 0.0, 0.25, 0.1723], ["Si", 0.25, 0.0, 0.1723], ["Si", 0.0, 0.75, 0.1723], ["Si", 0.25, 0.5, 0.1723], ["Si", 0.5, 0.25, 0.1723], ["Si", 0.75, 0.0, 0.1723], ["Si", 0.5, 0.75, 0.1723], ["Si", 0.75, 0.5, 0.1723], ["Si", 0.125, 0.125, 0.1292], ["Si", 0.375, 0.375, 0.1292], ["Si", 0.125, 0.625, 0.1292], ["Si", 0.375, 0.875, 0.1292], ["Si", 0.625, 0.125, 0.1292], ["Si", 0.875, 0.375, 0.1292], ["Si", 0.625, 0.625, 0.1292], ["Si", 0.875, 0.875, 0.1292], ["Si", 0.9982, 0.002, 0.0858], ["Si", 0.2522, 0.2461, 0.0844], ["Si", 0.998, 0.5017, 0.0887], ["Si", 0.2506, 0.7496, 0.0874], ["Si", 0.5006, 0.9976, 0.0823], ["Si", 0.7499, 0.2537, 0.0866], ["Si", 0.4984, 0.5041, 0.0842], ["Si", 0.746, 0.7519, 0.0843], ["Si", 0.1253, 0.3818, 0.047], ["Si", 0.372, 0.1216, 0.0358], ["Si", 0.1215, 0.8709, 0.0446], ["Si", 0.382, 0.6425, 0.0421], ["Si", 0.6298, 0.3793, 0.041], ["Si", 0.8777, 0.1334, 0.0434], ["Si", 0.6245, 0.87, 0.0362], ["Si", 0.8752, 0.6226, 0.0441], ["Si", 0.989, 0.2785, 0.0025], ["Si", 0.2533, 0.966, 0.9963], ["Si", 0.0205, 0.7226, 0.002], ["Si", 0.2341, 0.5274, 0.0072], ["Si", 0.5304, 0.2328, 0.9981], ["Si", 0.7427, 0.0245, 0.9997], ["Si", 0.4799, 0.7696, 0.9844], ["Si", 0.7808, 0.4819, 0.998], ["O", 0.487, 0.9607, 0.5659], ["O", 0.8802, 0.3732, 0.9847], ["Mg", 0.673, 0.17, 0.5315], ["Ga", 0.583, 0.8907, 0.5221], ["Mg", 0.9201, 0.8493, 0.7445], ["Mg", 0.4919, 0.2667, 0.6776], ["O", 0.437, 0.1802, 0.8205], ["O", 0.6791, 0.3498, 0.7822], ["O", 0.7495, 0.221, 0.4784], ["O", 0.3498, 0.7329, 0.8779], ["Mg", 0.6149, 0.7509, 0.6842], ["Mg", 0.5942, 0.9892, 0.7267], ["O", 0.8695, 0.8935, 0.4456], ["Ga", 0.1344, 0.9133, 0.6714], ["O", 0.2616, 0.2062, 0.4824], ["O", 0.0296, 0.3272, 0.5267], ["Mg", 0.4571, 0.5945, 0.8585], ["O", 0.8009, 0.8821, 0.8459], ["O", 0.9215, 0.2204, 0.7394], ["Mg", 0.86, 0.4804, 0.9026], ["Mg", 0.2865, 0.5459, 0.7782], ["Mg", 0.3672, 0.6452, 0.5121], ["O", 0.2474, 0.042, 0.5542], ["Mg", 0.3247, 0.0829, 0.697], ["Ga", 0.7836, 0.3195, 0.7337], ["Mg", 0.9055, 0.9718, 0.5152], ["O", 0.5008, 0.633, 0.9599], ["O", 0.2723, 0.7367, 0.5594], ["Ga", 0.9764, 0.0336, 0.6105], ["O", 0.982, 0.0614, 0.8924], ["O", 0.4868, 0.1306, 0.7225], ["O", 0.1231, 0.0638, 0.6401], ["Mg", 0.8822, 0.0769, 0.773], ["O", 0.251, 0.9243, 0.714], ["Ga", 0.4008, 0.0194, 0.834], ["O", 0.9046, 0.887, 0.6199], ["Mg", 0.445, 0.8002, 0.7811], ["O", 0.1726, 0.9963, 0.9525], ["O", 0.1827, 0.1595, 0.7346], ["O", 0.768, 0.9831, 0.7382], ["O", 0.6387, 0.1088, 0.8894], ["O", 0.8181, 0.0088, 0.9555], ["O", 0.0643, 0.2432, 0.9598], ["Mg", 0.3114, 0.8919, 0.5892], ["Mg", 0.9626, 0.2693, 0.5807], ["O", 0.5029, 0.2301, 0.5319], ["O", 0.2259, 0.719, 0.4763], ["O", 0.0086, 0.9569, 0.7889], ["O", 0.7371, 0.7275, 0.4818], ["Mg", 0.2672, 0.1336, 0.6083], ["Mg", 0.2641, 0.8668, 0.9127], ["Mg", 0.3611, 0.337, 0.5166], ["O", 0.5121, 0.4303, 0.6449], ["O", 0.2329, 0.3726, 0.7951], ["O", 0.6185, 0.1107, 0.9842], ["Mg", 0.6832, 0.0146, 0.8369], ["Ga", 0.2548, 0.3168, 0.7323], ["O", 0.8782, 0.3765, 0.4426], ["O", 0.1286, 0.6239, 0.9883], ["Mg", 0.8193, 0.9524, 0.6755], ["O", 0.5559, 0.5024, 0.5631], ["O", 0.9782, 0.0961, 0.5577], ["O", 0.8066, 0.1453, 0.8237], ["O", 0.766, 0.335, 0.8824], ["O", 0.6134, 0.6858, 0.8733], ["O", 0.5195, 0.0007, 0.4804], ["Mg", 0.1097, 0.4279, 0.846], ["Mg", 0.8503, 0.3558, 0.5084], ["O", 0.7788, 0.5172, 0.5204], ["Mg", 0.8176, 0.6233, 0.7307], ["O", 0.8797, 0.6362, 0.8666], ["O", 0.4503, 0.6171, 0.7975], ["O", 0.7814, 0.2882, 0.5674], ["O", 0.784, 0.6829, 0.5866], ["Mg", 0.9844, 0.9432, 0.9401], ["Mg", 0.3343, 0.3105, 0.845], ["O", 0.561, 0.8463, 0.9425], ["Mg", 0.7455, 0.2454, 0.631], ["O", 0.9957, 0.9558, 0.7009], ["O", 0.305, 0.2575, 0.6684], ["Mg", 0.1474, 0.3871, 0.9329], ["Ga", 0.5325, 0.023, 0.6197], ["O", 0.8797, 0.4539, 0.7216], ["Mg", 0.0254, 0.146, 0.6907], ["O", 0.3477, 0.8574, 0.975], ["Mg", 0.1619, 0.6465, 0.6117], ["O", 0.4591, 0.4216, 0.878], ["Mg", 0.9701, 0.4476, 0.6642], ["O", 0.3858, 0.3664, 0.4454], ["O", 0.8793, 0.1339, 0.6465], ["Ga", 0.2309, 0.3678, 0.6284], ["Mg", 0.8176, 0.1337, 0.899], ["O", 0.7538, 0.5433, 0.9514], ["O", 0.5291, 0.7336, 0.5272], ["O", 0.4706, 0.6876, 0.6542], ["O", 0.8003, 0.7618, 0.6903], ["Mg", 0.0181, 0.3677, 0.7576], ["O", 0.0584, 0.6027, 0.5563], ["Mg", 0.0245, 0.6753, 0.9028], ["Mg", 0.8909, 0.7112, 0.638], ["Mg", 0.9583, 0.6016, 0.8076], ["O", 0.1025, 0.8283, 0.8812], ["O", 0.3703, 0.8691, 0.4391], ["O", 0.5097, 0.295, 0.9514], ["Mg", 0.9769, 0.9329, 0.8486], ["Mg", 0.5072, 0.2534, 0.7677], ["O", 0.7945, 0.4427, 0.6367], ["O", 0.2873, 0.6427, 0.724], ["Mg", 0.8854, 0.6663, 0.5308], ["Mg", 0.4505, 0.5795, 0.6069], ["Mg", 0.5389, 0.0279, 0.9313], ["Ga", 0.6286, 0.5978, 0.5127], ["O", 0.9703, 0.7698, 0.9561], ["Mg", 0.2133, 0.7595, 0.8372], ["O", 0.3145, 0.2958, 0.5827], ["Mg", 0.3997, 0.0829, 0.5238], ["O", 0.2823, 0.4562, 0.9647], ["O", 0.0635, 0.3336, 0.6276], ["O", 0.0237, 0.5427, 0.4743], ["O", 0.9462, 0.4059, 0.8137], ["O", 0.2911, 0.9116, 0.8059], ["O", 0.0405, 0.4938, 0.903], ["O", 0.0231, 0.0517, 0.4731], ["O", 0.1458, 0.5998, 0.8203], ["O", 0.6386, 0.5724, 0.7134], ["O", 0.2131, 0.8041, 0.6385], ["O", 0.1946, 0.2893, 0.8827], ["Ga", 0.8035, 0.3144, 0.8255], ["Mg", 0.1705, 0.9909, 0.7647], ["Mg", 0.4438, 0.4644, 0.9413], ["Mg", 0.502, 0.3242, 0.5864], ["O", 0.3923, 0.9895, 0.8926], ["Mg", 0.5007, 0.8295, 0.8802], ["O", 0.652, 0.9262, 0.6442], ["Mg", 0.1214, 0.1355, 0.5177], ["O", 0.6736, 0.2963, 0.6918], ["Mg", 0.3546, 0.7891, 0.6894], ["Ga", 0.7516, 0.7221, 0.8411], ["O", 0.5075, 0.837, 0.7257], ["Mg", 0.6018, 0.5417, 0.7735], ["Mg", 0.1112, 0.6165, 0.712], ["Mg", 0.5867, 0.2863, 0.8921], ["O", 0.2752, 0.4894, 0.5178], ["Mg", 0.6569, 0.6837, 0.9331], ["Mg", 0.1275, 0.1446, 0.9124], ["O", 0.5096, 0.55, 0.4734], ["O", 0.4175, 0.3847, 0.7332], ["O", 0.7512, 0.6356, 0.7908], ["O", 0.1314, 0.4272, 0.7152], ["Mg", 0.7454, 0.8597, 0.592], ["O", 0.3744, 0.0118, 0.6392], ["O", 0.9823, 0.6816, 0.7518], ["O", 0.729, 0.968, 0.5392], ["O", 0.0295, 0.6148, 0.6556], ["Ga", 0.1108, 0.4744, 0.5207], ["Mg", 0.3951, 0.5365, 0.6873], ["O", 0.5366, 0.9156, 0.823], ["Ga", 0.1319, 0.7433, 0.5265], ["O", 0.2846, 0.5257, 0.6319], ["Mg", 0.7375, 0.4976, 0.5809], ["Ga", 0.6603, 0.4617, 0.6715], ["O", 0.9863, 0.8172, 0.5236], ["O", 0.5734, 0.1876, 0.6222]]}, "definitions": "The barrier for holes is the channel's valence edge less the insulator's, and that for electrons is the insulator's conduction edge less the channel's. By our own rule, the glass's valence edge passes over one filled level for every 20 anions, which in oxides usually puts it 0.2 to 0.7 eV under the highest, and with nitrogen can put it further. Its conduction edge passes over up to as many empty levels that are spread over fewer than ten atoms.", "run_times": ["r²SCAN and HSE06 on the channel's crystal in our DFT code (8 atoms): 26 s on 16 vCPUs (Intel Xeon).", "melt, quench and vibrations of the glass with PET-MAD, 6 runs (126 atoms): 2,726 to 3,379 s each on 4 vCPUs (AMD EPYC).", "r²SCAN relaxation of the glass in our DFT code, 6 runs (126 atoms): 96 to 227 s each on 16 vCPUs (AMD EPYC).", "levels of the glass in our DFT code, once with HSE06 and twice with dielectric-dependent PBE0, 6 runs (126 atoms): 321 to 551 s each on 16 vCPUs (AMD EPYC).", "melt and quench of the insulator on the channel with PET-MAD, 10 runs (251 atoms): 647 to 2,565 s each on 16 vCPUs (AMD EPYC, Intel Xeon).", "r²SCAN relaxation of the stack in our DFT code, 10 runs (251 atoms): 92 to 632 s each on 16 vCPUs (AMD EPYC, Intel Xeon)."]}